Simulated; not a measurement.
{"property": "core-level binding energies and their shifts (XPS)", "surface": "hydroxylated wurtzite ZnO(0001), with 5.6 bridging OH per nm²", "species": "The face's own top atoms, with nothing added.", "structure_from": "r²SCAN+rVV10 in our DFT code relaxed it.", "series": ["Core levels of hydroxylated (0001) faces of semiconductors, changing the compound", "Core levels of hydroxylated crystalline oxides, changing the oxide"], "slab": "The slab was cut from the bulk crystal, with 4 bilayers, of which the lowest 2 are held. It has one OH for every two top Zn, at places that were sought with the learned potential PET-MAD and ranked in r²SCAN+rVV10. Its back has H on half of the O, which fills its bands. Here its cell has 12 H, 54 O and 48 Zn in all, on 1.08 nm². The slab is undoped, so the field of the crystal's spontaneous polarisation isn't screened by carriers.", "definition": "A binding energy is the energy that takes one electron out of that atom's core shell, with the other electrons relaxed and the nuclei held, as in the main line of an X-ray photoelectron spectrum (XPS). It counts from the clean face's vacuum level, with the substrate's own lines held where they are on the clean face, as spectra are aligned in practice. A measured spectrum counts from the sample's Fermi level, and so lies several eV lower, so it's the distances between the lines here, the substrate's included, that compare with one. A shift is this line less the other, so that a positive one is a higher binding energy. Its initial-state part is the change in the depth of the shell's Kohn–Sham level without a hole, and its final-state part is the rest, which is negative where the hole is better screened. Satellites, multiplets and vibrations are left out.", "method": "Plane-wave PAW DFT in VASP 6.6.1, in r²SCAN, HSE06 and PBEsol, all on that one structure, with a cutoff of 450 eV, real-space projectors, Gaussian smearing of 0.05 eV, the Γ point, and the Coulomb kernel cut off across the vacuum. The PAW files are H, O and Zn. Each energy is the difference of two self-consistent total energies, with and without the hole (ΔSCF). The hole is spherical and has no spin, and the rest of the core is frozen. The runs have no spin. The electron leaves the slab. Our own classical correction turns the thin slab, with a hole in every cell, into a thick solid with one hole. It treats the hole as a charge in a layered dielectric (after Komsa and Pasquarello, Phys. Rev. Lett. 110, 095505, 2013), whose permittivity is the slab's own answer to a field in r²SCAN. With a hole the bands' fillings are held, with few or no empty bands, so VASP's warnings of too few bands and of their order are expected. The energy is minimised until a step gains under 3 meV, or for at most 16 steps (twice, if those still gain over 30), in PBEsol from the ground state's orbitals, and then in each other functional from the last one's. That aims at the state which grows out of the ground state, though where the hole pulls an empty level down, electrons can drift into it. Charges are Bader's, from critic2, and count the hole's own. They're only a rough guide to a shift, since a hole makes its atom's basin swell, and the border between two atoms of one element moves easily. A bond here is a distance within about 0.4 Å of the sum of two covalent radii.", "scale": "The calculation gives only differences, so each functional is made to match one measured line of each element, which no shift depends on: O 1s at 539.9 eV in H2O gas (as given by Ozaki et al., 2016); Zn 2p3/2 at 1021.8 eV from the Fermi level in zinc (as given by the X-Ray Data Booklet), with HSE06 made to match r²SCAN on ZnMe2 gas instead. ", "known_errors": "Our lab check was on OH, water and small molecules on oxides, half of them on TiO₂. r²SCAN missed 14 measured shifts between two lines of one element in one sample by 0.30 eV on average, or 11% of their mean size (HSE06 by 0.31 eV and PBEsol by 0.29 eV), and by 1.1 at most, and had the right sign in 14 of the 14 of 0.2 eV or more. It missed 4 distances between lines of unlike elements by 0.34 eV on average, or 0.16% (HSE06 by 0.26 eV and PBEsol by 0.53 eV), and by 0.5 at most. That met our own marks. The scale of Zn is set in a metallic crystal, and carries over to other materials less well. On such scales r²SCAN's binding energies of gases were off from measurements by -0.1 to +0.1 eV for Sn, -1.2 to -0.3 eV for Ti, -1.1 to -0.3 eV for Cr, +0.3 to +0.4 eV for Fe and +0.2 to +0.9 eV for Co (at most 0.3%), and no other element was tested. A distance between such a line and another element's has that error too, and shifts between like compounds should be surer. On the molecules by which we chose the PAW files, r²SCAN's shifts differed on average from those of all-electron PySCF, whose whole core relaxes, by 0.03 eV for O (2%; 8 molecules; 0.05 eV in the final-state part alone) and 0.14 eV for Zn (6%; 3 molecules; 0.29 eV in the final-state part alone). In tests on a few insulators and semiconductors, a line moved by 0.03 eV on average and 0.16 at most with the holes twice as far apart, at the same coverage (21 holes, in PBEsol); by 0.03 eV on average and 0.10 at most with a thicker slab (9 holes, in PBEsol); by 0.01 eV on average and 0.08 at most with a finer k-mesh (15 holes, in PBEsol); by 0.03 eV on average and 0.13 at most with a cutoff of 600 eV and exact projectors (9 holes, in r²SCAN). Between our thin slabs of one compound, the distance of the substrate's own lines from each other varies by up to about 0.4 eV (0.7 in SrTiO₃). A line also depends on its structure: bonds 0.02 Å shorter moved one molecule's Hf 4f by 0.22 eV.", "substrate": {"about": "Its own lines are of a hole on one atom near the clean slab's middle, which is only 5 Å under its outermost atoms, moved by their initial-state shifts to the mean of that element's atoms there.", "doubt": "This polar slab has a field of its own, which tilted the inner levels by about 0.14 eV a bilayer in a PBEsol test of one ending. That lowers the top's lines against the substrate's own by roughly 0.2 eV, which isn't taken out, and can be most of a shift.", "binding_energy_eV": {"Zn 2p3/2": {"r²SCAN": 1024.07, "HSE06": 1024.06, "PBEsol": 1024.09}, "O 1s": {"r²SCAN": 533.28, "HSE06": 533.11, "PBEsol": 533.52}}, "standard_deviation_of_those_atoms'_levels_in_r²SCAN_eV": {"Zn": 0.13, "O": 0.07}, "electronic_permittivity_in_the_slab's_middle_in_r²SCAN": 4.6}, "lines": [{"line": "O 1s", "atom": "O1", "which_is": "O bonded to H and 3 Zn", "atoms_like_it_with_itself": 6, "bond_lengths_ang": {"H": [0.96], "Zn": [2.09, 2.2, 2.21]}, "height_over_the_clean_face's_outermost_heavy_atom_ang": 0.0, "binding_energy_eV": {"r²SCAN": 534.63, "HSE06": 534.59, "PBEsol": 534.68}, "shifts": [{"from": "the substrate's own line", "eV": {"r²SCAN": 1.36, "HSE06": 1.47, "PBEsol": 1.16}, "initial-state_part_in_r²SCAN_eV": 0.35, "final-state_part_in_r²SCAN_eV": 1.01}], "in_r²SCAN": {"bader_charge_without_and_with_the_hole_e": [-1.3, -0.84], "correction_for_the_hole's_images_already_included_eV": 2.9}}, {"line": "Zn 2p3/2", "atom": "Zn2", "which_is": "Zn bonded to 5 O", "atoms_like_it_with_itself": 6, "bond_lengths_ang": {"O": [1.98, 2.05, 2.06, 2.2, 2.21]}, "height_over_the_clean_face's_outermost_heavy_atom_ang": -1.1, "binding_energy_eV": {"r²SCAN": 1024.53, "HSE06": 1024.61, "PBEsol": 1024.43}, "shifts": [{"from": "the substrate's own line", "eV": {"r²SCAN": 0.46, "HSE06": 0.55, "PBEsol": 0.35}, "initial-state_part_in_r²SCAN_eV": 0.1, "final-state_part_in_r²SCAN_eV": 0.36}], "in_r²SCAN": {"bader_charge_without_and_with_the_hole_e": [1.33, 1.9], "correction_for_the_hole's_images_already_included_eV": 2.76}}, {"line": "Zn 2p3/2", "atom": "Zn3", "which_is": "Zn bonded to 4 O", "atoms_like_it_with_itself": 6, "bond_lengths_ang": {"O": [1.94, 1.94, 1.95, 2.09]}, "height_over_the_clean_face's_outermost_heavy_atom_ang": -1.4, "binding_energy_eV": {"r²SCAN": 1024.38, "HSE06": 1024.45, "PBEsol": 1024.34}, "shifts": [{"from": "the substrate's own line", "eV": {"r²SCAN": 0.31, "HSE06": 0.39, "PBEsol": 0.25}, "initial-state_part_in_r²SCAN_eV": 0.17, "final-state_part_in_r²SCAN_eV": 0.14}], "in_r²SCAN": {"bader_charge_without_and_with_the_hole_e": [1.27, 1.85], "correction_for_the_hole's_images_already_included_eV": 2.74}}, {"line": "O 1s", "atom": "O4", "which_is": "O bonded to 4 Zn", "atoms_like_it_with_itself": 6, "bond_lengths_ang": {"Zn": [1.95, 2.01, 2.05, 2.05]}, "height_over_the_clean_face's_outermost_heavy_atom_ang": -1.7, "binding_energy_eV": {"r²SCAN": 533.29, "HSE06": 533.18, "PBEsol": 533.51}, "shifts": [{"from": "the substrate's own line", "eV": {"r²SCAN": 0.01, "HSE06": 0.06, "PBEsol": -0.02}, "initial-state_part_in_r²SCAN_eV": 0.08, "final-state_part_in_r²SCAN_eV": -0.07}], "in_r²SCAN": {"bader_charge_without_and_with_the_hole_e": [-1.25, -0.81], "correction_for_the_hole's_images_already_included_eV": 2.71}}, {"line": "O 1s", "atom": "O5", "which_is": "O bonded to 4 Zn", "atoms_like_it_with_itself": 6, "bond_lengths_ang": {"Zn": [1.93, 1.94, 1.94, 1.98]}, "height_over_the_clean_face's_outermost_heavy_atom_ang": -2.1, "binding_energy_eV": {"r²SCAN": 533.06, "HSE06": 532.92, "PBEsol": 533.3}, "shifts": [{"from": "the substrate's own line", "eV": {"r²SCAN": -0.22, "HSE06": -0.19, "PBEsol": -0.23}, "initial-state_part_in_r²SCAN_eV": -0.41, "final-state_part_in_r²SCAN_eV": 0.19}], "in_r²SCAN": {"bader_charge_without_and_with_the_hole_e": [-1.27, -0.8], "correction_for_the_hole's_images_already_included_eV": 2.71}}], "agreement_of_the_functionals": {"shifts_whose_sign_they_agree_on": 4, "shifts_whose_sign_they_disagree_on": 0, "other_shifts_within_0.1_eV_of_zero_in_one_or_more": 1, "their_mean_span": "0.16 eV, or 33% of the shifts' mean size"}, "structure": {"about": "In Å, with z along the outward normal. The atoms with lines are numbered, and the slab's nearest atoms follow.", "cell_ang": [[11.174, 0.0, 0.0], [-5.587, 9.677, 0.0], [0.0, 0.0, 22.0]], "atoms": ["O1 0.00 0.00 0.00", "Zn2 0.99 1.61 -1.13", "Zn3 4.03 0.00 -1.39", "O4 -3.48 -3.23 -1.73", "O5 -0.74 -4.84 -2.09", "H -0.13 0.00 0.95", "Zn -0.72 -4.84 -4.02", "O 4.84 1.61 -2.09", "O 4.84 -1.61 -2.09", "Zn -1.56 -6.45 -1.39", "Zn -1.56 -3.23 -1.39", "O 2.11 0.00 -1.73", "O -0.74 1.61 -2.10", "Zn 0.99 -4.84 -1.13", "Zn -3.50 -3.23 -3.74", "O 2.11 3.22 -1.73", "Zn -4.60 -4.84 -1.13", "Zn -4.60 -1.62 -1.13", "Zn -1.56 0.00 -1.39", "O 5.59 0.00 0.00", "Zn 0.99 -1.62 -1.13", "O 0.00 3.23 0.00", "O -5.59 -3.23 0.00", "H 5.46 0.00 0.95", "O -0.74 -1.61 -2.09", "O 0.00 -6.45 0.00", "O 0.00 -3.23 0.00", "H -0.13 3.23 0.95", "Zn 6.57 1.61 -1.13"]}, "run_times": ["the ground state of a slab in VASP, in PBEsol and then r²SCAN and then HSE06, with its answer to a field (114 atoms): 1,746 s on 16 vCPUs (Intel Xeon).", "a core hole of a slab in VASP, in PBEsol and then r²SCAN and then HSE06, 7 runs (114 atoms): 1,301 to 1,917 s each on 16 vCPUs (AMD EPYC, Intel Xeon)."]}